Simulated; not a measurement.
{"formula": "AgMoO2(PO4)", "space_group": "P2_1/c", "property": "point defect", "of": {"defect": "interstitial O"}, "method": {"name": "HSE06 supercell at one k-point, with the atoms held where r²SCAN left them after a search in PBEsol, and corrected for its size", "program": "VASP 6.6.1, with our DFT code for the band gap and the permittivities, and pydefect 0.10.1 for the correction"}, "notes": ["Charges from +2 to −2 were calculated, in a supercell of 144 atoms whose images lie 12.7 Å apart. There, at one mean-value k-point, away from Γ, VASP relaxed 18 defect structures with PBEsol, and then, with r²SCAN, the best at each charge that the defect held. A relaxation stops, often at its first step in the second functional, once it is predicted to gain under 4 meV more in the first or 8 meV in the second, and that gain is counted. One that runs out of steps may have up to 50 meV left. The size correction (after Kumagai and Oba) uses a static permittivity of 12.9 to 18.3 by axis.", "VASP then ran HSE06 on six of the defect's structures and on the perfect cell, with the atoms held. Those are the states that were stable in r²SCAN or might become so, and the hybrid hasn't tested any other charge. The valence-band top is the perfect cell's highest level, moved by r²SCAN's step from its k-point to the true top, and the gap of 3.4 eV is HSE06's by our DFT code.", "Only its likeliest places were calculated, so a lower one may have been missed.", "The remaining notes are on the crystal's structure and ground state.", "r²SCAN puts Cu's and Ag's filled d levels too high, so such a compound's gap is typically 0.8 to 1.5 eV too narrow, and can close."], "caution": "Some of these results are doubtful; see the notes after them.", "structure": {"cell": {"a": 6.346, "b": 11.924, "c": 13.408, "beta": 115.66}, "sites": [["Ag", "4e", 0.0829, 0.213, 0.1255], ["Ag", "4e", 0.3725, 0.7019, 0.8587], ["Mo", "4e", 0.1438, 0.1014, 0.8851], ["Mo", "4e", 0.3759, 0.6019, 0.1311], ["P", "4e", 0.1897, 0.1129, 0.4356], ["P", "4e", 0.3663, 0.5414, 0.6233], ["O", "4e", 0.0373, 0.1644, 0.7556], ["O", "4e", 0.0626, 0.5683, 0.1208], ["O", "4e", 0.1072, 0.9613, 0.8581], ["O", "4e", 0.1492, 0.6164, 0.5959], ["O", "4e", 0.1957, 0.2374, 0.4656], ["O", "4e", 0.2741, 0.6752, 0.0078], ["O", "4e", 0.2918, 0.0704, 0.0624], ["O", "4e", 0.2955, 0.096, 0.3526], ["O", "4e", 0.3342, 0.0509, 0.5429], ["O", "4e", 0.444, 0.7037, 0.2316], ["O", "4e", 0.4765, 0.1083, 0.9174], ["O", "4e", 0.4961, 0.5248, 0.7476]], "relaxed_in": "r²SCAN", "starting_structure": "a calculated one from the Materials Project"}, "values": {"stable_charges": null, "transition_levels": null}, "ground_state": {"method": "r²SCAN", "program": "our DFT code", "energy_above_hull_meV_per_atom": 0, "magnetic_order": "none"}, "notes_on_the_results": {"notes": ["Its levels in HSE06 aren't settled, since not every run finished soundly.", "Counting from the valence-band top, the study from r²SCAN's energies, in the same gap, has (+2/+1) at 0.64 eV; (+1/0) at 0.95 eV; (0/−2) at 2.15 eV.", "These further numbers aren't settled. By HSE06's own states, at +2, +1, 0, −1 and −2, (+2/+1) lies 0.32 eV above the valence-band top, (+1/0) lies 0.73 eV above the valence-band top, the metastable (−1/−2) lies 1.39 eV above the valence-band top and (0/−2) lies 0.97 eV below the conduction-band bottom."], "on_the_method": {"known_error": "This sort of defect wasn't checked systematically, but donors' levels deeper than 0.1 eV were 0.3 eV from measured ones on average, and anion vacancies' 0.5 eV."}}, "run_times": {"this_property": ["Our DFT code, r²SCAN single point (72 atoms, 12 k-points): 20 s on 16 vCPUs (Intel Xeon).", "Our DFT code, HSE06 single point with band energies (72 atoms, 6 k-points, bands at 1 k-point): 4.4 min on 32 vCPUs (Intel Xeon).", "Our DFT code, r²SCAN single point with band energies (72 atoms, 24 k-points, bands at 4 k-points): 16 s on 16 vCPUs (AMD EPYC).", "Our DFT code, r²SCAN DFPT Γ-point phonons, permittivity and Born charges with their ground state (72 atoms, 20 k-points, further k-points of its own for the field's response): 19 min on 16 vCPUs (Intel Xeon).", "pydefect, finite-size charge corrections, 29 runs: 2 to 4 s each on 4 vCPUs, summing to 66 s.", "Its runs, timed or not, include those on the perfect crystal, and the semilocal search for the defect's structures."]}}